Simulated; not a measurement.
{"formula": "CaRh3B2", "space_group": "P6/mmm", "property": "lattice thermal conductivity", "of": {"temperature_K": 600}, "method": {"name": "the phonons' Boltzmann equation with three-phonon, four-phonon and isotope scattering but none by electrons, and wave-like tunnelling between branches, on forces from r²SCAN", "program": "The DFT code, phono3py 4.13 and FourPhonon 1.3, with our own scripts for the force constants", "known_error": "In our test on six metals, against the lattice's part in published calculations that have the electrons' scattering, three came within 15% and three were about 2 to 4 times too high, and four carbides and nitrides that we checked for their high values were 4 to 9 times too high."}, "notes": ["The conductivity is a mean over directions, for the perfect lattice as it is at 0 K, whether or not that survives to this temperature.", "The force constants were fitted to the forces in 92 randomly displaced supercells, without the long-range forces of Born charges, which need a gap.", "In r²SCAN the crystal has no gap, or one of under 0.1 eV. Heat that electrons carry, which is most of a good metal's, is left out, and so is their scattering of phonons. In our test, InAs, InSb and black phosphorus, whose calculated gaps are under 0.1 eV, came within 13% of their measured conductivities. Cu, TiC and θ-TaN came within 15% of the lattice's part in published calculations that have that scattering, but W was 4 times as high. Al was about 2 to 3.5 times as high as published even without it.", "The strongest bonds set the cubic forces' share, which says little of a loosely held atom.", "The carriers' medians are weighted by the heat that each mode carries, and that of the free path needn't be the product of the other two. These medians follow whichever modes still carry the heat, so more scattering can raise them.", "The carriers' speed along a direction is only its part that way, and the figures that name no direction are of the mean.", "Branches are counted from the lowest at each wavevector.", "The phonons' mesh has 2,299 wavevectors, and a listed mode's share of the heat is that of all its equivalent wavevectors together. The modes nearest Γ also stand for the longer waves that the mesh misses, so their shares, and those of the lowest frequencies, depend on the mesh. The four-phonon rates are sampled at random, so the lifetime and share of a mode that is scattered mostly that way can be far off.", "Tunnelling between branches is in the conductivity, and is left out of the shares of the heat and of the medians. Tunnelling isn't calculated again for any figure in grains, with one isotope or without four-phonon scattering.", "The grains' walls are taken to scatter every phonon.", "The heat capacity and the diffusivity too are the vibrations' alone.", "The supercells' electrons are smeared by 0.2 eV, which weakens any anomaly that comes from the Fermi surface.", "Wavevectors q are in the reciprocal axes of the conventional cell."], "structure": {"cell": {"a": 5.56, "c": 2.914}, "sites": [["Ca", "1a", 0, 0, 0], ["Rh", "3g", 0.5, 0, 0.5], ["B", "2c", "1/3", "2/3", 0]], "relaxed_in": "r²SCAN", "starting_structure": "a measured one from the Crystallography Open Database"}, "values": {"conductivity_W_per_m_K": 7.6, "conductivity_by_axis_W_per_m_K": {"a": 4.9, "b": 4.9, "c": 13}, "isotopically_pure_conductivity_W_per_m_K": 7.7, "conductivity_in_100_nm_grains_W_per_m_K": 6.3, "lattice_thermal_diffusivity_mm2_per_s": 2.5, "isochoric_heat_capacity_MJ_per_m3_K": 3.04, "heat_carriers": {"median_free_path_nm": 12, "median_speed_km_per_s": 3.2, "median_lifetime_ps": 4.4, "percent_of_heat_capacity_that_carries_half_the_heat": 3.8}, "heat_carriers_along_the_best_direction": {"median_speed_km_per_s": 3.3, "median_lifetime_ps": 4.3, "percent_of_heat_capacity_that_carries_half_the_heat": 2.8}, "heat_carriers_along_the_worst_direction": {"median_speed_km_per_s": 2.0, "median_lifetime_ps": 4.4, "percent_of_heat_capacity_that_carries_half_the_heat": 1.3}, "frequency_below_which_heat_is_carried_cm-1": {"50%": 126, "90%": 217}, "percent_of_heat_by_frequency_cm-1": {"0 to 50": 14, "50 to 100": 24, "100 to 150": 22, "150 to 200": 27, "200 to 250": 6, "250 to 300": 2, "over 300": 5}, "percent_of_heat_by_branch": {"1": 16, "2": 16, "3": 16, "4": 6, "5": 3, "6": 7, "7 to 18": 35}, "modes_that_carry_the_most_heat": [{"branch": 3, "at": "q = (1/11, 0, 0)", "equivalent_wavevectors": 6, "frequency_cm-1": 41, "speed_km_per_s": 6.3, "lifetime_ps": 19, "percent_of_heat": 2.6}, {"branch": 3, "at": "q = (1/11, 0, 1/19)", "equivalent_wavevectors": 12, "frequency_cm-1": 55, "speed_km_per_s": 5.9, "lifetime_ps": 12, "percent_of_heat": 2.5}, {"branch": 1, "at": "q = (1/11, 0, 0)", "equivalent_wavevectors": 6, "frequency_cm-1": 22, "speed_km_per_s": 3.4, "lifetime_ps": 40, "percent_of_heat": 1.6}, {"branch": 2, "at": "q = (1/11, 0, 1/19)", "equivalent_wavevectors": 12, "frequency_cm-1": 35, "speed_km_per_s": 3.9, "lifetime_ps": 16, "percent_of_heat": 1.4}, {"branch": 2, "at": "q = (1/11, 0, 0)", "equivalent_wavevectors": 6, "frequency_cm-1": 22, "speed_km_per_s": 3.4, "lifetime_ps": 36, "percent_of_heat": 1.4}, {"branch": 1, "at": "q = (1/11, 0, 1/19)", "equivalent_wavevectors": 12, "frequency_cm-1": 30, "speed_km_per_s": 3.3, "lifetime_ps": 20, "percent_of_heat": 1.3}, {"branch": 3, "at": "q = (0, 0, 1/19)", "equivalent_wavevectors": 2, "frequency_cm-1": 43, "speed_km_per_s": 7.0, "lifetime_ps": 21, "percent_of_heat": 1.2}, {"branch": 3, "at": "q = (1/11, 0, 2/19)", "equivalent_wavevectors": 12, "frequency_cm-1": 88, "speed_km_per_s": 5.9, "lifetime_ps": 7.0, "percent_of_heat": 1.1}], "heat_capacity_weighted_anharmonic_linewidth_percent_of_frequency": 3.7, "cubic_forces_at_classical_thermal_displacements_percent_of_harmonic": 22, "four_phonon_percent_of_heat_carrying_phonons_scattering": 19, "tunnelling_percent_of_conductivity": 4}, "ground_state": {"method": "r²SCAN", "program": "dft", "energy_above_hull_meV_per_atom": 0, "magnetic_order": "none"}, "notes_on_the_results": {"notes": ["The conductivity would be 32% higher without four-phonon scattering, and 2% lower in the relaxation-time approximation.", "Our own correction for the longest sound waves, which phono3py's mesh samples poorly, gives 5% of the conductivity.", "A separate calculation of its harmonic spectrum, by frozen waves, found no imaginary mode at its own wavevectors."]}, "run_times": {"this_property": ["Drawing of randomly displaced supercells: 1 s on 4 vCPUs (AMD EPYC).", "r²SCAN single point, 84 runs: from 8 s (18 atoms, 90 k-points) to 89 s (30 atoms, 45 k-points) on 16 vCPUs, summing to 30 min.", "r²SCAN single point, 12 runs (18 atoms): from 26 s (60 k-points) to 40 s (4×4×4 k-mesh) on 4 vCPUs (Intel Xeon), summing to 6.8 min.", "phono3py and FourPhonon, phonon Boltzmann transport with three-phonon scattering and randomly sampled four-phonon processes, after a fit of force constants to given forces (6 atoms, 2,299 three-phonon q-points): 3.7 min on 16 vCPUs (Intel Xeon).", "Together these used 9.5 vCPU-hours."]}}